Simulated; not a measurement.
{"formula": "MgAl2O4", "space_group": "Fd-3m", "property": "phonon-limited carrier mobility", "of": {"carriers": "holes"}, "method": {"name": "Iterated Boltzmann equation with all phonons and electron–phonon matrix elements in PBEsol at the structure given, dipoles and quadrupoles included, on bands that our own script fitted to HSE06's, with spin–orbit coupling in the bands but not in the permittivities", "program": "ABINIT 10.8.3, and our DFT code for HSE06's bands"}, "notes": ["The remaining notes are on the crystal's structure and ground state.", "The gap in r²SCAN is typically 20 to 30% too narrow, by our tests."], "caution": "Some of these results are doubtful; see the notes after them.", "values": {"drift_mobility_300K_cm2_per_V_s": 3.7, "weighted_mobility_300K_cm2_per_V_s": 210, "diffusion_coefficient_300K_cm2_per_s": 0.096, "momentum_relaxation_time_300K_fs": 9.1, "acoustic_branches_share_of_resistance_to_nearest_5_percent": 20, "conductivity_mass_300K_in_electron_masses": 4.3, "density_of_states_mass_of_all_valleys_300K_in_electron_masses": 15, "effective_density_of_states_300K_1e19_per_cm3": 140, "modelled_seebeck_coefficient_at_1e18_per_cm3_300K_microvolt_per_K": 760, "modelled_highest_power_factor_300K_microwatt_per_cm_K2": 14, "electronic_permittivity": 2.8, "static_permittivity": 7.7, "highest_phonon_energy_meV": 106}, "structure": {"origin_choice": 2, "cell": {"a": 8.084}, "sites": [["Mg", "8a", 0.125, 0.125, 0.125], ["Al", "16d", 0.5, 0.5, 0.5], ["O", "32e", 0.2636, 0.2636, 0.2636]], "relaxed_in": "r²SCAN", "starting_structure": "a measured one from the Crystallography Open Database"}, "measured": ["The measured static permittivity is 8.25, at 30 mK, from superconducting microwave resonators, on a single crystal (Degnan et al., arXiv:2201.06228, 2022).", "A static permittivity can change greatly with temperature where a phonon is soft."], "ground_state": {"method": "r²SCAN", "program": "our DFT code", "energy_above_hull_meV_per_atom": 0, "magnetic_order": "none"}, "notes_on_the_results": {"notes": ["The holes lie in twelve valleys near k = (0.17, 0.17, 0) in the cell's reciprocal vectors. The band nearest the gap holds 87% of the holes, and the next bands hold the rest. The valleys' places and number are PBEsol's.", "The permittivities are PBEsol's, with its gap widened by 1.87 eV, as much as HSE06 widens it between PBEsol's edges. 1/ε∞ − 1/ε₀, together with the polar phonons' energy, sets how strongly those of long wavelength scatter. At shorter wavelengths the scattering keeps more of PBEsol's own screening.", "The Seebeck coefficient and the power factor are from a model with these carriers alone, in which the conductivity is a power of the energy, fitted to the Boltzmann equation's solution. The power factor is the highest within the doping that the model covers, at about 8 × 10²⁰ per cm³. The model leaves out scattering by dopants, screening by their carriers, and phonon drag. In our tests on 19 samples of seven crystals, within the doping that it covers, it gave 0.3 to 1.4 times the measured Seebeck coefficients, and typically 0.8 times. It gave 1.2 to 6 times four measured power factors. Whether a crystal with so wide a gap can be doped that far isn't calculated. With a third as many wavevectors the power factor is 15% higher. On that mesh the mobility changes the other way, so the difference comes from the model's fitted exponent or the density-of-states mass.", "With PBEsol's own bands (conductivity mass 4.5 mₑ) and electronic permittivity (3.1), the mobility would be about 0.86 times as high. With a third as many wavevectors for the carriers, the mobility is 19% lower, so a finer mesh would probably raise it further.", "The holes are so heavy that they may be trapped as polarons and hop. Their mobility would then be far lower than this."], "on_the_method": {"known_error": "It leaves out defects, dopants, polarons and two-phonon scattering, and our tests, in which ten mobilities came out 0.7 to 3.2 times those measured, had no carriers as slow as these."}}, "run_times": {"this_property": ["ABINIT, PBEsol search for band valleys with its ground state (14 atoms, bands with spin–orbit coupling): 31 min on 32 vCPUs (Intel Xeon).", "ABINIT, PBEsol DFPT electron–phonon coupling with its ground state and iterative Boltzmann mobilities (14 atoms, 3×3×3 q-mesh, k-meshes up to 16×16×16 near the band edge, bands with spin–orbit coupling): 6.5 h on 60 vCPUs (AMD EPYC)."]}}